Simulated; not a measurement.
{"formula": "BaSrYBiO6", "space_group": "P222", "property": "band gap under pressure", "method": {"name": "r²SCAN, from cells of slightly less and more volume with the shape and atoms relaxed, at 0 K", "program": "dft", "known_error": "In our tests of r²SCAN on nine mostly stiff crystals without moments, the gap's dE/d ln V was on average 1.0 eV from the measured one and its dE/dP 7 meV per GPa, though a soft crystal's error per GPa can be many times that."}, "notes": ["The slopes leave out spin–orbit coupling, which can change them.", "The remaining notes are on the crystal's structure and ground state.", "The gap in r²SCAN is typically 20 to 30% too narrow, by our tests."], "caution": "Some of these results are doubtful; see the notes after them.", "structure": {"cell": {"a": 8.522, "b": 8.535, "c": 8.487}, "sites": [["Ba", "1a", 0, 0, 0], ["Ba", "1b", 0.5, 0, 0], ["Ba", "1c", 0, 0.5, 0], ["Ba", "1g", 0, 0.5, 0.5], ["Sr", "1d", 0, 0, 0.5], ["Sr", "1e", 0.5, 0.5, 0], ["Sr", "1f", 0.5, 0, 0.5], ["Sr", "1h", 0.5, 0.5, 0.5], ["Y", "4u", 0.2517, 0.2498, 0.7479], ["Bi", "4u", 0.2523, 0.2496, 0.253], ["O", "4u", 0.0083, 0.2681, 0.2192], ["O", "4u", 0.2096, 0.214, 0.4929], ["O", "4u", 0.239, 0.0073, 0.2174], ["O", "4u", 0.2727, 0.4923, 0.2886], ["O", "4u", 0.2906, 0.2836, 0.0092], ["O", "4u", 0.493, 0.2285, 0.2957]], "relaxed_in": "r²SCAN", "starting_structure": "a calculated one from the Materials Project"}, "values": {"gap_slope_with_pressure_meV_per_GPa": 53.2, "gap_slope_with_log_volume_eV": -6.84, "least_direct_gap_slope_with_log_volume_eV": -6.84, "hydrostatic_bulk_modulus_GPa": 129}, "ground_state": {"method": "r²SCAN", "program": "dft", "energy_above_hull_meV_per_atom": 18, "band_gap_eV": 2.67, "band_gap_with_spin_orbit_eV": 2.71, "magnetic_order": "none"}, "notes_on_the_results": {"notes": ["With 2% less and more volume (steps of 0.02 in ln V), and the shape and atoms relaxed, the pressure changes by +2.69 and −2.46 GPa, which is a bulk modulus of 129 GPa. Each 1% of volume changes a by 0.32%, b by 0.30% and c by 0.38%.", "The r²SCAN gap changes by +138 meV when squeezed and by −135 meV when stretched, so dE/d ln V is −6.84 eV and dE/dP is 53.2 meV per GPa.", "The gap stays direct, so the least direct gap has nearly the same slope.", "A small strain leads to a lower energy, so the structure may be unstable, and these results are for it with its symmetry kept.", "The remaining notes are on the crystal's structure and ground state.", "Learned potentials relaxed some other structures of this formula and put them higher, and DFT didn't calculate them, so one may still be lower."]}, "run_times": {"this_property": ["r²SCAN relaxation in a fixed cell, 6 runs (40 atoms, 54 k-points): from 42 s (1 step) to 2.2 min (4 steps) on 16 vCPUs (Intel Xeon), summing to 8.1 min.", "r²SCAN single point with band energies, 3 runs (40 atoms, 3×3×3 k-mesh, bands at 39 k-points): 47 to 57 s each on 16 vCPUs (Intel Xeon), summing to 2.7 min.", "Together these used 2.9 vCPU-hours."]}}